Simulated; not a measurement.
{"material": "amorphous Ti₇₀B₃₀", "family": "amorphous metals", "design": {"base": "Ti", "second": "B", "second_percent": 30, "third": null, "third_percent": 0, "fourth": null, "fourth_percent": 0}, "nominal_atomic_percent": {"B": 30.0, "Ti": 70.0}, "method": "One cell of this glass, which learned potentials quenched from the melt and DFT then relaxed. One cell's values scatter about the glass's. So fast a quench leaves more disorder than a real glass has, and the composition may really crystallise or unmix. VASP then calculated the cells in r²SCAN at one k-point, without spin. A cell counts as relaxed if no force is over 0.15 eV/Å. A learned potential proposes how the ions follow a strain, and directions in which it slides are pinned. That can leave one cell's modulus a fifth too high. The moduli are Voigt's averages, an upper bound. Neighbours are counted within the mean of their solid-angle shells (but within 0.4 Å of the sum of their covalent radii for a pair of B or P with B, Si, P or Ge), and their means are over the atoms. The mean bond length is over all those pairs. The check against measurements used each kind of bond's median instead, and not this mean. The formation energy is from the elements' crystals and molecules, whose runs had their own cutoff and k-meshes, with no correction.", "check_against_measurements": {"summary": "Against measurements on amorphous metals, this method's mean error, and its root-mean-square error in a change, were: density 3% high and 9% (31 cases); Young's modulus 9% low and 17% (58 cases, and 2 with no value). Over amorphous materials of all sorts, they were 1% high and 2% for 50 bond lengths, and 1% high and 13% for 53 coordination numbers. No formation energy or thermal conductivity was compared. Magnetisations were compared almost only for alloys rich in Fe, Co and Ni. The spins start parallel, so a dilute alloy can keep a moment here and really be no ferromagnet, as Co₄₅Y₅₅ did, with 0.12 T.", "properties": {"density": {"bar": "missed, with an error in a change of 9%, against a bar of 5.5% and 80% for predicting no change", "least_change_taken_as_resolved": "10%"}, "Young's modulus": {"bar": "missed, with an error in a change of 17% (20% among films), against a bar of 11% and 81% for predicting no change", "least_change_taken_as_resolved": "22%"}}}, "atoms_in_the_cell": {"B": 30, "Ti": 70}, "density_g_per_cm3": 4.469, "youngs_modulus_gpa": null, "mean_coordination": 11.54, "mean_bond_length_angstrom": 2.694, "formation_energy_ev_per_atom": -0.284, "bulk_modulus_gpa": null, "shear_modulus_gpa": null, "failures": [], "structure_from_the_learned_potential": {"cubic_cell_side_angstrom": 11.116, "positions_angstrom": {"B": [[4.291, 1.016, 7.798], [4.962, 3.501, 9.92], [1.469, 1.815, 7.645], [1.731, 9.436, 6.727], [0.092, 5.234, 5.394], [7.371, 7.757, 1.326], [4.998, 10.731, 1.126], [2.18, 7.135, 2.791], [6.944, 8.908, 4.032], [7.643, 4.875, 3.996], [6.288, 2.496, 10.943], [10.85, 4.691, 6.941], [0.527, 3.297, 3.036], [7.083, 8.753, 8.229], [4.693, 0.016, 9.059], [1.339, 2.045, 3.981], [6.3, 7.874, 2.757], [2.938, 1.404, 6.789], [3.767, 0.555, 1.929], [8.071, 0.814, 2.923], [0.241, 0.754, 1.108], [8.113, 1.07, 7.965], [4.069, 2.272, 2.176], [5.036, 6.141, 0.448], [10.347, 6.65, 1.861], [10.697, 10.41, 1.676], [0.865, 4.609, 4.08], [2.978, 8.541, 2.132], [7.247, 1.622, 6.531], [5.412, 4.134, 8.278]], "Ti": [[10.417, 1.399, 3.105], [2.988, 10.101, 0.278], [2.432, 6.037, 4.881], [3.822, 10.496, 6.091], [5.061, 2.213, 6.116], [4.846, 4.011, 1.048], [6.736, 5.726, 1.932], [8.22, 8.673, 6.058], [10.473, 1.158, 8.31], [2.39, 8.664, 4.501], [5.11, 8.349, 0.768], [0.217, 6.526, 10.574], [6.329, 10.759, 7.415], [9.354, 7.915, 8.647], [4.277, 6.502, 2.749], [9.027, 5.646, 0.435], [3.472, 1.257, 4.115], [9.764, 4.688, 3.162], [6.826, 4.207, 6.304], [8.577, 7.37, 3.205], [8.808, 3.167, 7.493], [0.274, 3.577, 8.788], [3.208, 7.692, 6.978], [9.28, 8.665, 0.539], [2.465, 4.133, 10.779], [10.659, 2.947, 5.389], [1.994, 5.567, 8.31], [7.933, 3.191, 1.552], [1.076, 0.469, 5.739], [8.634, 2.409, 9.999], [1.963, 3.515, 6.048], [6.306, 6.532, 4.74], [10.989, 9.874, 7.837], [9.055, 0.539, 0.765], [6.731, 6.551, 7.69], [9.422, 5.492, 8.679], [6.954, 4.558, 10.029], [1.604, 10.687, 2.879], [5.538, 3.837, 3.799], [4.134, 1.523, 10.831], [1.894, 8.257, 9.201], [9.272, 10.061, 3.432], [3.293, 3.027, 8.437], [4.657, 9.728, 3.172], [8.617, 10.314, 9.235], [9.153, 0.386, 5.998], [0.39, 7.053, 6.877], [6.316, 10.809, 10.479], [2.911, 3.872, 3.361], [0.032, 6.968, 3.978], [0.681, 8.342, 1.678], [7.995, 2.554, 4.444], [4.483, 5.864, 9.427], [1.941, 2.047, 1.677], [9.044, 5.826, 5.783], [2.419, 10.902, 8.48], [1.241, 1.566, 10.182], [1.089, 5.333, 1.903], [7.136, 9.913, 1.935], [2.807, 6.93, 0.386], [7.022, 7.407, 10.227], [4.409, 5.1, 6.416], [10.666, 3.172, 0.696], [4.798, 8.761, 8.966], [10.894, 9.222, 5.309], [0.196, 10.103, 10.618], [6.565, 0.013, 4.672], [6.018, 1.347, 2.08], [6.156, 2.009, 8.7], [5.516, 8.628, 5.935]]}}, "structure_relaxed_by_dft": {"cubic_cell_side_angstrom": 11.094, "positions_angstrom": {"B": [[4.264, 1.069, 7.85], [4.972, 3.543, 9.879], [1.521, 1.832, 7.706], [1.712, 9.367, 6.771], [0.115, 5.257, 5.419], [7.38, 7.682, 1.298], [4.95, 10.681, 1.136], [2.138, 7.187, 2.834], [6.916, 8.859, 3.992], [7.631, 4.836, 3.947], [6.278, 2.503, 10.849], [10.789, 4.72, 6.956], [0.581, 3.287, 3.04], [7.08, 8.622, 8.003], [4.742, 11.093, 9.002], [1.347, 2.012, 4.007], [6.26, 7.841, 2.714], [2.942, 1.403, 6.817], [3.768, 0.573, 1.946], [8.06, 0.755, 2.908], [0.282, 0.74, 1.084], [8.141, 1.101, 7.955], [4.069, 2.275, 2.279], [4.955, 6.118, 0.477], [10.341, 6.598, 1.86], [10.703, 10.391, 1.677], [0.817, 4.628, 4.065], [2.928, 8.568, 2.147], [7.264, 1.624, 6.5], [5.428, 4.238, 8.289]], "Ti": [[10.403, 1.374, 3.076], [2.877, 10.141, 0.343], [2.377, 6.045, 4.85], [3.858, 10.45, 6.212], [5.039, 2.162, 6.051], [4.805, 3.977, 1.05], [6.665, 5.682, 1.914], [8.276, 8.63, 5.951], [10.498, 1.175, 8.228], [2.415, 8.686, 4.552], [5.055, 8.358, 0.758], [0.24, 6.457, 10.54], [6.422, 10.726, 7.4], [9.323, 7.835, 8.613], [4.226, 6.493, 2.733], [8.99, 5.664, 0.462], [3.454, 1.183, 4.146], [9.758, 4.654, 3.094], [6.794, 4.146, 6.247], [8.49, 7.273, 3.23], [8.812, 3.176, 7.439], [0.301, 3.586, 8.78], [3.273, 7.65, 6.981], [9.242, 8.67, 0.468], [2.472, 4.17, 10.773], [10.663, 2.938, 5.327], [1.962, 5.587, 8.318], [7.905, 3.171, 1.521], [1.105, 0.479, 5.813], [8.61, 2.365, 9.961], [1.845, 3.509, 6.116], [6.239, 6.454, 4.668], [10.901, 9.787, 7.83], [9.055, 0.528, 0.771], [6.666, 6.417, 7.66], [9.402, 5.429, 8.679], [6.935, 4.607, 10.057], [1.583, 10.647, 2.945], [5.565, 3.726, 3.746], [4.126, 1.514, 10.752], [1.915, 8.286, 9.222], [9.249, 9.961, 3.378], [3.319, 3.102, 8.398], [4.658, 9.69, 3.199], [8.463, 10.256, 9.225], [9.141, 0.377, 5.95], [0.418, 7.077, 6.843], [6.369, 11.081, 10.547], [2.927, 3.82, 3.505], [11.09, 6.98, 3.959], [0.649, 8.317, 1.638], [8.017, 2.519, 4.399], [4.453, 5.94, 9.432], [1.957, 2.036, 1.68], [9.025, 5.753, 5.738], [2.402, 10.908, 8.526], [1.241, 1.607, 10.172], [1.18, 5.335, 1.962], [7.082, 9.867, 1.88], [2.774, 6.958, 0.4], [7.022, 7.57, 10.149], [4.374, 5.016, 6.348], [10.637, 3.156, 0.715], [4.84, 8.797, 8.938], [10.907, 9.27, 5.272], [0.18, 10.131, 10.579], [6.55, 11.07, 4.66], [6.001, 1.328, 2.071], [6.151, 2.082, 8.591], [5.589, 8.581, 5.96]]}}, "notes_on_the_results": {"why_null": "Values of youngs_modulus_gpa, bulk_modulus_gpa and shear_modulus_gpa that aren't known to be sound are left out."}, "run_times": ["melt and quench on the learned potential PET-MAD-S 1.6, 6 runs (100 atoms): 3,387 to 7,346 s each on 4 vCPUs (AMD EPYC, Intel Xeon).", "r²SCAN relaxation in VASP, 6 runs (100 atoms): 771 to 2,061 s each on 16 vCPUs (AMD EPYC, Intel Xeon).", "r²SCAN elastic constants in VASP, 6 runs (100 atoms): 1,174 to 2,127 s each on 16 vCPUs (AMD EPYC, Intel Xeon)."]}